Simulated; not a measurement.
{"formula": "Ba2CaWO6", "space_group": "I4/m", "property": "point defect", "of": {"defect": "Ca on W's site"}, "method": {"name": "r²SCAN supercell at one k-point, searched from several starting structures in PBEsol, relaxed in VASP, given its energies by single points in our DFT code, corrected for its size, and set against HSE06's band edges", "program": "VASP 6.6.1 for the supercells' structures, with our DFT code for their energies, our DFT code for the band edges and the permittivity, our DFT code for the search for higher spins, and pydefect 0.10.1 for the correction", "known_error": "This sort of defect wasn't checked systematically, but donors' levels deeper than 0.1 eV were 0.4 eV from measured ones on average, and anion vacancies' 0.6 eV; formation energies were 0.5 eV off for Schottky and Frenkel pairs, nearly all in halides, and a like calculation of neutral oxygen vacancies was 0.8 eV off. All those tests but the oxygen vacancies' had VASP's energies for the supercells, and not our DFT code's. For those energies the cells weren't relaxed again in our DFT code, which would usually change the energies only slightly."}, "notes": ["Charges from +2 to −4 were calculated, in a supercell of 60 atoms whose images lie 10.3 Å apart. There, at one mean-value k-point, away from Γ, VASP relaxed 32 defect structures with PBEsol, and then, with r²SCAN, the best at each charge that the defect held. A relaxation stops, often at its first step in the second functional, once it is predicted to gain under 4 meV more in the first or 8 meV in the second, and that gain is counted. One that runs out of steps may have up to 50 meV left. The size correction (after Kumagai and Oba) uses a static permittivity of 24 to 27 by axis.", "The remaining notes are on the crystal's structure and ground state.", "In a wide-gap oxide of Ti, V, Nb, Ta, Mo or W, the gap in r²SCAN is typically 0 to 15% below the measured edge of absorption, by our tests."], "caution": "Some of these results are doubtful; see the notes after them.", "structure": {"cell": {"a": 5.928, "c": 8.44}, "sites": [["Ba", "4d", 0, 0.5, 0.25], ["Ca", "2a", 0, 0, 0], ["W", "2b", 0, 0, 0.5], ["O", "4e", 0, 0, 0.2716], ["O", "8h", 0.2442, 0.2998, 0]], "relaxed_in": "r²SCAN", "starting_structure": "a measured one from the Crystallography Open Database"}, "values": {"host_band_gap_eV": 4.33, "stable_charges": null, "transition_levels": [{"charges": "0/-1", "above_valence_band_eV": null, "below_conduction_band_eV": null}, {"charges": "-1/-2", "above_valence_band_eV": 1.85, "below_conduction_band_eV": 2.48}, {"charges": "-2/-4", "above_valence_band_eV": 2.22, "below_conduction_band_eV": 2.11}], "formation_energy_with_fermi_level_at_valence_band_top_eV": {"0": null, "-1": 6.43, "-2": 8.28, "-4": 12.72}, "formation_energy_with_fermi_level_in_mid_gap_eV": 3.96, "growth_for_these_energies": {"favours_the_defect": "most", "chemical_potentials_from_elements_at_0_K_eV": {"Ca": -5.34, "W": -9.96}, "in_equilibrium_with": ["O₂ gas at 1000 K and 1 bar", "solid CaO from the Materials Project", "solid BaO from the Materials Project"]}, "opposite_growth": {"chemical_potentials_from_elements_at_0_K_eV": {"Ca": -3.49, "W": 0.0}, "in_equilibrium_with": ["elemental W", "solid Ba₃W₂O₉ from the Materials Project"], "adds_to_formation_energy_eV": 8.11}, "unpaired_electrons": {"0": 2, "-1": 1, "-2": 0, "-4": 0}}, "ground_state": {"method": "r²SCAN", "program": "our DFT code", "energy_above_hull_meV_per_atom": 0, "magnetic_order": "none"}, "notes_on_the_results": {"notes": ["Aligned by the mean electrostatic potential, HSE06's valence-band top lies 0.72 eV below r²SCAN's, and its conduction-band bottom 0.35 eV above r²SCAN's, whose gap is 3.25 eV with the supercell's settings. These values leave out spin–orbit coupling, which narrows the ground state's gap by 0.02 eV. Unless it is said below, a deep level stays put while those edges move, so its depth changes by that edge's shift.", "The formation energies and levels are from single points in our DFT code with r²SCAN, at the same k-point, on the structures that VASP relaxed: the perfect cell's and the defect's at charges of +1, 0, −1, −2, −3 and −4, and also as the trapped hole distorts it. The elements' energies are our DFT code's too, as the chemical potentials are. The structures, the spins, the orbitals that decide which states count and the relaxation that follows a capture are VASP's. So are r²SCAN's own gap and band edges above. Any other structure's energy is VASP's, plus the two codes' difference at the nearest of those charges.", "The level (−2/−4) takes more than one electron at once, but there the charge −3 lies 0.08 eV higher with its hole self-trapped (and its self-interaction taken out), so near that a negative U isn't shown. At a charge of +1 the hole has a wide orbital made of the band's own states, so that hole's energy is counted from the valence-band top, and moves with it from r²SCAN to HSE06.", "At a charge of −4, it has 6 O at 2.20 to 2.23 Å, where W had 6 O at 1.93 Å. At a charge of −2, it has 6 O at 2.15 to 2.27 Å, where W had 6 O at 1.93 Å, and 2 O atoms have moved 0.8 to 1.1 Å off their sites, and two O have formed a bond of 1.50 Å. At a charge of −1, with one unpaired electron and 80% of the atoms' spin on three O, it has 6 O at 2.14 to 2.24 Å, where W had 6 O at 1.93 Å, and one O atom has moved 1.2 Å off its site, and two O have formed a bond of 1.49 Å. At a charge of 0, with two unpaired electrons and 79% of the atoms' spin on six O, it has 6 O at 2.12 to 2.29 Å, where W had 6 O at 1.93 Å, and one O atom has moved 1.3 Å off its site, and two O have formed a bond of 1.41 Å. At a charge of +1, with three unpaired electrons and 77% of the atoms' spin on six O, it has 6 O at 2.12 to 2.28 Å, where W had 6 O at 1.93 Å, and one O atom has moved 1.3 Å off its site, and two O have formed a bond of 1.40 Å.", "Where a closed shell's last filled and first empty orbitals lay close in energy and were at least partly localised, our DFT code relaxed it in r²SCAN both without spin and as a triplet. For the charge of 0, where they lay 0.01 eV apart, the triplet was then relaxed in VASP too, and there it lies 0.44 eV lower than the closed shell, and so takes its place. No state with opposed spins and no net moment was sought.", "The following capture's numbers are only for information, and aren't settled, since one of its two states is never stable. At a charge of −3 the defect can capture an electron from the conduction-band bottom, which frees 2.19 eV. The atoms then move, by 4.2 amu^½ Å in mass-weighted distance, and give 1.08 eV to phonons, so the emission peaks at 1.11 eV. Of that relaxation, 0.30 eV is the correction for the cell's size, mostly for the ions' polarisation beyond it. The motion and its forces are only those within the cell. By the forces that set off that motion, the phonons' mean energy is 44 meV, and so the Huang–Rhys factor is 25. That makes the band 0.51 eV wide at half its height in the cold, and 0.62 eV at 300 K. The two states' parabolas cross 0.28 eV up, which is the classical barrier to capture without light. Any error in HSE06's gap passes into these energies. This capture is at the level (−3/−4), 2.14 eV above the valence-band top and 2.19 eV below the conduction-band bottom. That isn't among the levels above, since the state at a charge of −3 seems to miss being stable by 0.08 eV (which isn't settled) where it comes nearest. In that state the hole traps itself. It is shared by two O, which close from 3.12 to 2.59 Å and hold 42% of its orbital each.", "This method gives each carrier all of its band edge's move from r²SCAN to HSE06, or none of it, though a carrier may really take a part. Carriers that several atoms near the defect share are given none, which may leave the calculated state too low at a charge of +1, 0 and −1. Carriers in a wide orbital are given all of it, which raises the calculated state by 0.7 eV at a charge of +1, and may be too much. So the energy at a charge of +1 or 0 turns on that, and isn't settled. That leaves the list of stable charges and the levels (+1/0) and (0/−1) unsettled.", "At a charge of +1, but for the move of the valence-band top to HSE06's, holes are bound hardly more deeply than in the perfect crystal, if at all, and may lie on the host. So that charge isn't counted. Whether a charge more positive than 0 is stable isn't known, since that turns on an energy that this method can't give.", "These numbers aren't settled, and are only for information. The charges that came out stable are +1, 0, −1, −2 and −4. With the Fermi level at the valence-band top, the formation energy came out at 4.77 eV at a charge of +1 and 5.11 eV at 0. Counted from the valence-band top, the runs put the level (+1/0) at 0.35 eV and the level (0/−1) at 1.32 eV.", "With the Fermi level at the valence-band top, the formation energy is 10.58 eV at a charge of −3. By these runs that charge is never stable.", "O₂ is taken as no richer than at 1000 K and 1 bar, and all else is at 0 K. With the Fermi level less than 1.15 eV below the conduction-band bottom its energy is below zero, so it would form until it had pushed the Fermi level back.", "The size correction reaches 1.9 eV, so the energy at a charge of −4 is less sure. Each charge's spin was chosen at a k-point that splits degenerate levels, and in PBEsol unless another came close there or a triplet was run as above, so a higher one may be the true one. This Ca has no valence electron left to give once the defect's charge is −4, so at −2 the further holes are on the host's atoms. Only the nearest neighbours are listed, so longer bonds may be left out. In such a compound of W, HSE06's gap may be too wide as well as too narrow, and the levels' depths err with it. The edges' error also passes into the formation energies of charged states, and of those with a shallow or localised carrier."]}, "run_times": {"this_property": ["Our DFT code, HSE06 single point with band energies (10 atoms, 4×4×4 k-mesh, bands at 1 k-point): 28 s on 16 vCPUs (AMD EPYC).", "Our DFT code, r²SCAN single point with band energies, 2 runs (10 atoms, 5×5×5 k-mesh): 5 s (bands at 4 k-points) and 9 s (bands at 16 k-points) on 4 vCPUs.", "Our DFT code, r²SCAN DFPT Γ-point phonons, permittivity and Born charges with their ground state (10 atoms, 4×4×4 k-mesh, further k-points of its own for the field's response): 15 s on 16 vCPUs (AMD EPYC).", "pydefect, finite-size charge corrections, 42 runs: 2 to 4 s each on 4 vCPUs, summing to 96 s.", "Our DFT code, r²SCAN relaxation of a supercell's atoms, to compare its spins, 2 runs (60 atoms, 1 k-point): 56 s (3 steps) and 4.1 min (spin-polarised, 4 steps) on 4 vCPUs (Intel Xeon).", "Our DFT code, r²SCAN single point, 8 runs (60 atoms, 1 k-point): from 34 s to 1.7 min (spin-polarised, charged cell) on 4 vCPUs (Intel Xeon), summing to 8.8 min.", "Its runs, timed or not, include those on the perfect crystal, and any on an element, but not those behind its hull of competing phases."]}}